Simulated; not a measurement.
{"formula": "Ba2RhZn", "space_group": "P6_3/mmc", "property": "Bader charges", "method": {"name": "r²SCAN+rVV10, with Bader's analysis of the density", "program": "our DFT code", "known_error": "In our tests on over 100 crystals, our DFT code's and VASP's mean charges of an element differed by 0.01 e in the median, and by about 0.3 e at most, in perchlorates, where our DFT code's match a calculation with all the electrons."}, "notes": ["A Bader charge is not an oxidation state: in a salt it's usually smaller, and in an alloy it also counts how the atoms share the space.", "Our own script averages the atoms' charges, and gives any maximum of the density on a bond between two like atoms of a non-metal or metalloid to those atoms.", "Electrons between the atoms, as in an electride, count as an atom's unless the density has a maximum there."], "caution": "The crystal's structure or ground state is in some doubt; see the notes after the results.", "structure": {"cell": {"a": 4.432, "c": 16.478}, "sites": [["Ba", "4f", "1/3", "2/3", 0.623], ["Rh", "2c", "1/3", "2/3", 0.25], ["Zn", "2b", 0, 0, 0.25]], "relaxed_in": "r²SCAN+rVV10", "starting_structure": "a calculated one from the Open Quantum Materials Database"}, "values": {"mean_charges_e": {"Ba": 0.85, "Rh": -1.33, "Zn": -0.25}, "mean_basin_volumes_Å3": {"Ba": 42.4, "Rh": 30.4, "Zn": 20.6}, "electrons_outside_the_atoms_per_formula_unit": 0.13}, "ground_state": {"method": "r²SCAN+rVV10", "program": "our DFT code", "energy_above_hull_meV_per_atom": 0, "magnetic_order": "ferromagnetic", "kind_of_order_is_decided_in_this_method": false}, "notes_on_the_results": {"notes": ["The density has maxima away from the nuclei, whose 0.13 electrons per formula unit belong to no atom.", "The basins leave out 3% of the cell, where the density is under 0.001 electrons per bohr³ or belongs to no atom.", "The remaining notes are on the crystal's structure and ground state.", "The magnetic order is undecided, since a rougher run with opposed spins, which are slight within the atomic spheres, ended near or below parallel spins and wasn't followed up. DFT often gives a metal weak moments that the real one lacks, so this one's may not be real."]}, "run_times": {"this_property": ["Our DFT code, r²SCAN+rVV10 single point with Bader charges (8 atoms, 363 k-points, spin-polarised): 92 s on 16 vCPUs (AMD EPYC)."]}}